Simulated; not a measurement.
{"step": "MoI4* + Si* → MoI3* + SiI*", "covered_by": "Si*, 12 in the cell, or 8.9 a nm²", "face": "Mo₃Si(110)", "about": "Part of a network of reactions for the thermal atomic layer deposition of Mo3Si on itself. The slab was cut from the crystal at rev-vdW-DF2's lattice (a = 4.891 Å), and is 6.7 Å thick, with its lowest 44% of atoms held and Si outermost. In rev-vdW-DF2 it had the lowest surface energy of 15 endings of 5 low-index faces that aren't polar, each in its smallest cell, at chemical potentials midway between those of the film's equilibria with its two neighbouring solids. In rev-vdW-DF2's tests of this slab with Cl, CO and an adatom, a finer k-mesh than the energies' moved an energy of adsorption by up to 0.008 eV (0.5%), a wider cell (where the site was the same) by 0.005 eV (0.3%), and more held layers by 0.05 eV (3.1%), where the percentages are of those energies' mean size.", "method": "Plane-wave PAW DFT in our DFT code. rev-vdW-DF2 made the structures and vibrations, from starts that learned potentials proposed, and r²SCAN+rVV10, optB88-vdW and RPBE are single points on those structures. optB88-vdW is close kin to rev-vdW-DF2, so their agreement shows little. RPBE has no dispersion, so it binds large fragments too weakly, to the slab and to each other. A star marks what is adsorbed. Energies are electronic, with no zero-point energy unless they say so. PET-MAD ran with D3 dispersion. The slab is Mo48Si24, with its lowest 32 atoms held, in a cell of 1.35 nm² by 25 Å, with a dipole correction. Its k-mesh is 2×2 shifted for structures and 3×3 shifted for energies, which are extrapolated from a Gaussian smearing of 0.2 eV. Each energy had a search for lower electronic states. rev-vdW-DF2's also tested for a magnet, and the other methods have spin only where it found one. In a bond or a structure the slab's atoms are marked (s) and the layer's (l), and z is from the slab's highest atom under the layer alone. Atoms count as bonded within 1.22 times the sum of their covalent radii plus 0.1 Å, and hollows of different stacking aren't told apart. Wavenumbers are with the slab held still, so by the reduced mass the stretch of a bond to one of its atoms is too low, by up to about half where that atom is much the lighter. The layer is held still too, so the stretch of a heavy atom's bond to one of its light atoms can be several times too low. The layer serves as the surface. Its atoms stay near their places in the lowest arrangement found in which all touch the slab, and none of the slab's moves by over about 1.8 Å. Each energy is taken against that layer alone. Whatever the equation names is added to the whole layer. Whether such a layer would form, or last at a process's temperature, isn't tested here. Each reactant and product is at its lowest found, in a cell of its own with the whole layer.", "the_layer_alone_in_rev-vdW-DF2": {"copies_by_their_bonds": {"Si to 3 Mo and 2 Si": 6, "Si to 2 Mo and 2 Si": 4, "Si to 3 Mo and 1 Si": 2}, "contacts_of_bonding_length_between_copies": {"Si–Si": 9}}, "search": "The learned potential PET-MAD began 18 scans and 40 guesses with the bonds half made, and refined the lowest. DFT tried 2 of its lowest paths, and a lower one may exist. Moves between sites are taken to be faster than the step.", "known_errors": ["Against 15 barriers of small molecules on Ru, Rh, Ir and NiAl, derived from measurements (three are those of functionals that match molecular beams, one of them RPBE), the mean absolute error was 0.41 eV (46% of the mean size) in rev-vdW-DF2, 0.50 (55%) in r²SCAN+rVV10, 0.35 (39%) in optB88-vdW and 0.16 (18%) in RPBE. On average rev-vdW-DF2 put the 7 from the gas 0.56 eV (77%) too low, the 5 splittings on the surface 0.29 eV (31%) too low and the 3 recombinations 0.28 eV (22%) too high. In rev-vdW-DF2, 29 differences between them of over 0.2 eV (0.87 on average) were 58% off, and 86% had the right sign. So rev-vdW-DF2 missed our pass mark (0.2 eV and 25%, with differences under 50% off and 85% right in sign). RPBE met it. Trends between faces are barely tested. No measured case had a halogen, a precursor or a large ligand, or was on Mo or a silicide.", "In all 26 whole reactions that were checked against tabulated enthalpies (of metal halides, carbonyls and RuO₄), all four methods put the way from the gaseous precursor to the film too far uphill, by a mean 1.6 to 1.9 eV a molecule (47% to 57% of the mean size). Their spread doesn't show this error, and how it's shared among the steps is unknown.", "That check is of clean faces. Among spectators only two values were checked, water's binding among O on Ru and CO's barrier to burning among O on Rh (with 0.44 of a layer, against the measured 0.5), and the mean absolute error was 0.18 eV (20% of the mean size) in rev-vdW-DF2, 0.33 (37%) in r²SCAN+rVV10, 0.18 (21%) in optB88-vdW and 0.27 (30%) in RPBE. These are too few for a pass.", "A lower arrangement may exist. A fragment that is no step's reactant has seldom had such a start.", "Of 161 random states and tops on covered faces, a search twice as long from another seed found one lower by over 0.1 eV for 29 (18%), by 1.12 eV at most, and only a higher one for 25. It found one for 1 of the 2 that had none.", "In 14 random cases with no spin in the narrower cells, VASP's r²SCAN+rVV10 gave the saddles' heights over their two ends within 0.008 eV of this program's on average (1.0% of their mean size), and 0.04 eV at worst."], "outcome": "The top is a saddle that was converged on DFT's forces, with a negative curvature along its mode. DFT relaxations from its two sides gave the structures before and after it. Those could stop at 0.05 eV/Å, so either may be a shelf and no true minimum.", "top_above_the_reactants_eV": {"covered": {"r²SCAN+rVV10": 0.73, "optB88-vdW": 0.5, "RPBE": 0.53}}, "rates": {"about": "By transition-state theory, at kT/h over the highest in free energy of the top and the two sides, with no tunnelling, diffusion or count of equivalent paths. Where two fragments meet, a constant is per site, and is to be multiplied by both coverages. The adsorbate's atoms vibrate harmonically on a rigid slab, with imaginary modes and those under 50 cm⁻¹ raised to that, which understates the entropy of what is loosely bound. They leave out the layer's own vibrations and the entropy of its arrangements. The products apart have no energy here, so no rise to them is counted.", "°C": [200, 300, 400], "forward": {"rev-vdW-DF2_zero_point_change_to_the_top_eV": -0.01, "rev-vdW-DF2_prefactor_over_the_top_at_300_°C_per_s": "3.7e+12", "log10_rate_constant_per_s": {"rev-vdW-DF2": [7.3, 8.2, 8.9], "r²SCAN+rVV10": [4.9, 6.3, 7.2], "optB88-vdW": [7.4, 8.3, 9.0], "RPBE": [7.1, 8.0, 8.7], "range": [2.5, 2.0, 1.8], "range_without_RPBE": [2.5, 2.0, 1.8]}}}, "in_rev-vdW-DF2": {"apart": {"MoI4*": "Mo to 1 Mo and 4 Si; I to 1 Si (×2); I to 1 Mo and 1 Si", "Si*": "Si to 1 Mo and 3 Si"}, "along_the_path": {"before": {"eV_against_the_top_on_the_structures_mesh": -0.26, "parting_Mo1–I2_Å": 2.87, "forming_I2–Si6_Å": 3.79, "bonded": "Mo to 1 Mo and 4 Si; I to 1 Mo and 1 Si; I to 1 Si; Si to 1 Mo and 4 Si"}, "top": {"eV_against_the_top_on_the_structures_mesh": 0.0, "parting_Mo1–I2_Å": 3.49, "forming_I2–Si6_Å": 2.77, "bonded": "Mo to 1 Mo and 4 Si; I to 1 Mo and 1 Si; I to 1 Si; Si to 1 Mo and 4 Si"}, "after": {"eV_against_the_top_on_the_structures_mesh": -0.67, "parting_Mo1–I2_Å": 5.59, "forming_I2–Si6_Å": 2.51, "bonded": "Mo to 1 Mo and 4 Si; I to 1 Mo; I to 1 Si; Si to 1 Mo and 4 Si"}}, "at_the_top": {"bonds_to_the_slab_Å": {"Mo1–Si(s)": [2.49], "Mo1–Si(l)": [2.53, 2.63, 2.64], "Mo1–Mo(s)": [3.36], "I3–Mo(s)": [2.95], "I3–Si(l)": [3.1], "I5–Si(l)": [2.91], "Si6–Si(l)": [2.36, 2.4, 2.86], "Si6–Si(s)": [2.51], "Si6–Mo(s)": [2.94]}, "own_bonds_Å": {"Mo1–I3": 2.76, "Mo1–I4": 2.79, "Mo1–I5": 2.89, "I2–Si6": 2.77}, "bader_charge_e": -0.4, "bader_charges_e": {"Mo1": 0.62, "I2": -0.35, "I3": -0.26, "I4": -0.35, "I5": -0.29, "Si6": 0.23}, "work_function_eV": {"the_layer_alone": 4.97, "with_it": 5.23}, "wavenumbers_cm-1": "50i 26 29 36 56 67 70 73 75 94 99 109 154 185 197 208 215 298", "structure_Å": "Mo1 0.00 0.00 2.28; I2 1.99 2.17 4.14; I3 -1.20 2.48 2.44; I4 -1.90 -1.06 4.02; I5 1.74 -1.75 3.78; Si6 3.74 1.99 2.00; Mo(s) -0.86 1.82 -0.42; Si(s) 0.75 -0.19 -0.10; Si(l) -2.12 -0.05 0.89; Si(l) -0.41 -2.17 0.86; Si(l) 2.54 -0.05 1.56; Mo(s) 2.35 1.92 -0.59; Si(s) 4.70 1.03 -0.11; Si(l) 6.27 2.76 0.92; Si(l) 2.98 3.93 0.91"}}, "notes": ["The equation's Si* is a further atom on the whole layer, which is often bound more weakly than the layer's own, and its coverage isn't the layer's. Handing the same piece to the layer's own atoms is another step, the plain splitting.", "The clean face's top is no saddle."], "doubts": ["Some of these results are doubtful; see the notes after them."], "notes_on_the_results": {"doubts": ["On PET-MAD 28 of 64 starts of MoI4* on the clean face broke up, so it may split as it lands. Its state is only the lowest that stayed whole."]}, "run_times": ["a search for a fragment's layers with the learned potential PET-MAD (104 atoms): 2,033 s on 16 vCPUs (AMD EPYC).", "anneals by molecular dynamics, and relaxations with a learned potential, and not DFT (84 atoms): 94 s on one shared H100.", "relaxations with a learned potential, and not DFT (84 atoms): 1 s on one shared H100.", "rev-vdW-DF2 relaxation of a slab in our DFT code, 5 runs (84 atoms): 54 to 101 s each on 16 vCPUs (AMD EPYC).", "rev-vdW-DF2 single point on a slab in our DFT code, with a search for lower electronic states, 4 runs (84 to 90 atoms): 22 to 727 s each on 16 vCPUs (AMD EPYC, Intel Xeon).", "a search for a fragment's poses with the learned potential PET-MAD (89 atoms): 1,548 s on 16 vCPUs (Intel Xeon).", "a search for a step's saddles with the learned potential PET-MAD (90 atoms): 2,898 s on 16 vCPUs (AMD EPYC).", "rev-vdW-DF2 search for a saddle and its ends in our DFT code, with the learned potential PET-MAD choosing the steps (90 atoms): 1,434 s on 16 vCPUs (Intel Xeon).", "r²SCAN+rVV10 single point on a slab in our DFT code, with a search for lower electronic states, 2 runs (84 to 90 atoms): 233 to 246 s each on 16 vCPUs (Intel Xeon).", "optB88-vdW single point on a slab in our DFT code, with a search for lower electronic states, 2 runs (84 to 90 atoms): 70 to 122 s each on 16 vCPUs (Intel Xeon).", "RPBE single point on a slab in our DFT code, with a search for lower electronic states, 2 runs (84 to 90 atoms): 61 to 76 s each on 16 vCPUs (Intel Xeon).", "rev-vdW-DF2 force constants of an adsorbate by finite differences in our DFT code (90 atoms): 800 s on 16 vCPUs (Intel Xeon)."]}